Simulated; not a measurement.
{"step": "Pt(cyclo[CCHCHCHCH])* → Pt* + cyclo[CCHCHCHCH]*", "face": "PtSi(011)", "about": "Part of a network of reactions for the thermal atomic layer deposition of PtSi on itself. The slab was cut from the crystal at rev-vdW-DF2's lattice (a = 5.657, b = 3.626, c = 5.967 Å), and is 8.2 Å thick, with its lowest 50% of atoms held and Si outermost. In rev-vdW-DF2 it had the lowest surface energy of 37 endings of 9 low-index faces that aren't polar, each in its smallest cell, at chemical potentials midway between those of the film's equilibria with its two neighbouring solids. In rev-vdW-DF2's tests of this slab with Cl, CO and an adatom, a finer k-mesh than the energies' moved an energy of adsorption by up to 0.02 eV (1.4%), and more held layers by 0.11 eV (9.7%), where the percentages are of those energies' mean size.", "method": "Plane-wave PAW DFT in our DFT code. rev-vdW-DF2 made the structures and vibrations, from starts that learned potentials proposed, and r²SCAN+rVV10, optB88-vdW and RPBE are single points on those structures. optB88-vdW is close kin to rev-vdW-DF2, so their agreement shows little, and RPBE has no dispersion, so it binds large fragments too weakly. A star marks what is adsorbed. Each fragment is alone in its cell on a clean face, where a film that grows is crowded and rough. Energies are electronic, with no zero-point energy unless they say so. The slab is Pt48Si48, with its lowest 48 atoms held, in a cell of 1.58 nm² by 25 Å, with a dipole correction. Its k-mesh is 2×2 shifted for structures and 2×2 shifted for energies, which are extrapolated from a Gaussian smearing of 0.2 eV. Each energy had a search for lower electronic states. rev-vdW-DF2's also tested for a magnet, and the other methods have spin only where it found one. Wavenumbers are with the slab held still, so by the reduced mass the stretch of a bond to one of its atoms is too low, by up to about half where that atom is much the lighter. Reactants and products are each at their lowest found, and apart, from runs that aren't among those timed here. Atoms count as bonded within 1.22 times the sum of their covalent radii plus 0.1 Å, and hollows of different stacking aren't told apart.", "search": "The learned potential PET-MAD began 32 scans, and refined the lowest, which it also tried at 24 other places. Another learned potential climbed from 32 copies of the lowest tops. DFT tried 2 of the lowest paths, and a lower one may exist. Moves between sites and conformers are taken to be faster than the step. One calculator jumped between all these structures, which is the likely cause of any warning on its trajectory's energy.", "known_errors": ["Against 15 barriers of small molecules on Ru, Rh, Ir and NiAl, derived from measurements (three are those of functionals that match molecular beams, one of them RPBE), the mean absolute error was 0.41 eV (46% of the mean size) in rev-vdW-DF2, 0.50 (55%) in r²SCAN+rVV10, 0.35 (39%) in optB88-vdW and 0.16 (18%) in RPBE. On average rev-vdW-DF2 put the 7 from the gas 0.56 eV (77%) too low, the 5 splittings on the surface 0.29 eV (31%) too low and the 3 recombinations 0.28 eV (22%) too high. In rev-vdW-DF2, 29 differences between them of over 0.2 eV (0.87 on average) were 58% off, and 86% had the right sign. So rev-vdW-DF2 missed our pass mark (0.2 eV and 25%, with differences under 50% off and 85% right in sign). RPBE met it. Trends between faces are barely tested. No measured case had a halogen, a precursor or a large ligand, or was on Mo or a silicide.", "In all 26 whole reactions that were checked against tabulated enthalpies (of metal halides, carbonyls and RuO₄), all four methods put the way from the gaseous precursor to the film too far uphill, by a mean 1.6 to 1.9 eV a molecule (47% to 57% of the mean size). Their spread doesn't show this error, and how it's shared among the steps is unknown.", "A random 162 steps were searched again on PET-MAD alone, about three times as hard and from another seed. In rev-vdW-DF2 its top was over 0.1 eV lower (about 14% of a typical barrier) in 24, and that much higher in 11. Only 10 of the lower ones were converged saddles that lead to the products, and those were at most 0.5 eV lower.", "As a test of the program alone, VASP made r²SCAN+rVV10 single points on the same structures for 1099 steps of smaller fragments without spin. Its barriers differed from our DFT code's by a mean 0.004 eV (0.6% of their mean size), and by at most 0.03."], "outcome": "The top is a saddle that was converged on DFT's forces, with a negative curvature along its mode. DFT relaxations from its two sides gave the structures before and after it. Those could stop at 0.05 eV/Å, so either may be a shelf and no true minimum.", "top_above_the_reactants_eV": {"rev-vdW-DF2": 0.87, "r²SCAN+rVV10": 0.94, "optB88-vdW": 0.76, "RPBE": 0.57, "range": "0.37 eV, 47% of their mean size (0.18 eV without RPBE)"}, "reaction_energy_eV": {"rev-vdW-DF2": 0.57, "r²SCAN+rVV10": 0.65, "optB88-vdW": 0.48, "RPBE": 0.31, "range": "0.34 eV, 68% of their mean size (0.17 eV without RPBE)", "signs": "agree"}, "rates": {"about": "By transition-state theory, at kT/h over the highest in free energy of the top and the two sides, with no tunnelling, diffusion or count of equivalent paths. Where two fragments meet, a constant is per site, and is to be multiplied by both coverages. The adsorbate's atoms vibrate harmonically on a rigid slab, with imaginary modes and those under 50 cm⁻¹ raised to that, which understates the entropy of what is loosely bound.", "°C": [200, 300, 400], "forward": {"rev-vdW-DF2_zero_point_change_to_the_top_eV": -0.02, "rev-vdW-DF2_prefactor_over_the_top_at_300_°C_per_s": "8.6e+12", "log10_rate_constant_per_s": {"rev-vdW-DF2": [3.8, 5.5, 6.6], "r²SCAN+rVV10": [3.1, 4.9, 6.1], "optB88-vdW": [5.0, 6.4, 7.4], "RPBE": [7.1, 8.1, 8.9], "range": [4.0, 3.2, 2.8], "range_without_RPBE": [1.9, 1.5, 1.3]}}, "backward": {"rev-vdW-DF2_zero_point_change_to_the_top_eV": -0.02, "rev-vdW-DF2_prefactor_over_the_top_at_300_°C_per_s": "1.8e+12", "log10_rate_constant_per_s": {"rev-vdW-DF2": [9.3, 9.8, 10.2], "r²SCAN+rVV10": [9.4, 9.9, 10.3], "optB88-vdW": [9.6, 10.1, 10.4], "RPBE": [9.8, 10.2, 10.5], "range": [0.5, 0.4, 0.3], "range_without_RPBE": [0.3, 0.3, 0.2]}}}, "in_rev-vdW-DF2": {"apart": {"Pt(cyclo[CCHCHCHCH])*": "Pt to 3 Pt and 2 Si; C to 1 Si (×2)", "Pt*": "Pt to 4 Pt and 2 Si", "cyclo[CCHCHCHCH]*": "C to 1 Si (×2)"}, "along_the_path": {"before": {"eV_against_the_top_on_the_structures_mesh": -0.43, "parting_Pt1–C5_Å": 2.18, "bonded": "Pt to 2 Pt and 2 Si; C to 1 Si (×2)"}, "top": {"eV_against_the_top_on_the_structures_mesh": 0.0, "parting_Pt1–C5_Å": 2.79, "bonded": "Pt to 1 Pt and 2 Si; C to 1 Si (×2)"}, "after": {"eV_against_the_top_on_the_structures_mesh": -0.06, "parting_Pt1–C5_Å": 4.23, "bonded": "Pt to 1 Pt and 2 Si; C to 1 Si (×2)"}}, "at_the_top": {"bonds_to_the_slab_Å": {"Pt1–Si(s)": [2.3, 2.35], "Pt1–Pt(s)": [2.74], "C2–Si(s)": [1.9], "C9–Si(s)": [1.98]}, "own_bonds_Å": {"C2–C3": 1.38, "C3–C5": 1.44, "C5–C7": 1.38, "C2–C9": 1.53, "C7–C9": 1.48}, "bader_charge_e": -1.88, "bader_charges_e": {"Pt1": -0.77, "C2": -0.69, "C3": -0.02, "C5": -0.06, "C7": -0.03, "C9": -0.55}, "work_function_eV": {"clean": 5.07, "with_it": 4.59}, "d_band_centre_of_the_bonded_atoms_when_clean_eV": -3.28, "largest_move_of_a_slab_atom_Å": 0.24, "wavenumbers_cm-1": "18 58 97 107 129 174 203 277 337 543 613 716 790 816 842 865 907 956 986 1025 1068 1152 1209 1330 1374 1473 2933 3043 3103 3124", "structure_Å": "Pt1 0.00 0.00 1.34; C2 -4.04 1.51 1.43; C3 -3.34 0.52 2.09; H4 -3.59 -0.54 2.06; C5 -2.17 1.07 2.73; H6 -1.51 0.52 3.41; C7 -2.13 2.43 2.50; H8 -1.40 3.13 2.90; C9 -3.29 2.82 1.68; H10 -3.90 3.61 2.16; Pt(s) -0.36 0.53 -1.32; Si(s) -0.53 -1.84 0.08; Si(s) 1.78 0.75 0.01; Si(s) -5.26 1.27 -0.01; Si(s) -2.98 3.64 -0.10"}}, "doubts": ["Some of these results are doubtful; see the notes after them."], "notes_on_the_results": {"doubts": ["On a rigid slab the saddle has no imaginary mode, so its lowest one is left out of the rates."]}, "run_times": ["a search for a fragment's poses with the learned potential PET-MAD (106 atoms): 819 s on 16 vCPUs (AMD EPYC).", "a search for a step's saddles with the learned potential PET-MAD (106 atoms): 1,617 s on 16 vCPUs (Intel Xeon).", "rev-vdW-DF2 search for a saddle and its ends in our DFT code, with the learned potential PET-MAD choosing the steps, 2 runs (106 atoms): 805 to 1,034 s each on 16 vCPUs (AMD EPYC, Intel Xeon).", "rev-vdW-DF2 relaxation of a slab in our DFT code (96 atoms): 43 s on 16 vCPUs (AMD EPYC).", "rev-vdW-DF2 single point on a slab in our DFT code, with a search for lower electronic states, 3 runs (96 to 106 atoms): 25 to 676 s each on 16 vCPUs (AMD EPYC, Intel Xeon).", "r²SCAN+rVV10 single point on a slab in our DFT code, with a search for lower electronic states, 2 runs (96 to 106 atoms): 137 s each on 16 vCPUs (AMD EPYC).", "optB88-vdW single point on a slab in our DFT code, with a search for lower electronic states, 2 runs (96 to 106 atoms): 42 to 217 s each on 16 vCPUs (AMD EPYC, Intel Xeon).", "RPBE single point on a slab in our DFT code, with a search for lower electronic states, 2 runs (96 to 106 atoms): 25 to 28 s each on 16 vCPUs (AMD EPYC).", "searches for saddles and their ends with a learned potential, and not DFT (106 atoms): 28 s on one shared H100.", "rev-vdW-DF2 force constants of an adsorbate by finite differences in our DFT code, 2 runs (106 atoms): 1,998 to 2,411 s each on 16 vCPUs (Intel Xeon)."]}